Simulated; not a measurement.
{"material": "amorphous SiO₂/largely crystalline HfO₂ with an oxide layer of 50% Nb and 50% Sn", "family": "dipole layers between amorphous silica and largely crystalline hafnia", "design": {"dopant": "Sn", "codopant": "Nb", "share": 50}, "added_cations_1e14_per_cm2": {"Nb": 3.63, "Sn": 3.63}, "method": "Learned potentials made this structure. NEP89 quenched the two films, and PET-MAD relaxed them, and then, with every mass set to 25 u, melted the middle of the stack at 5000 K, held it at 3200 K for 4.5 ps, cooled it to 1400 K in 9 ps and then to 100 K, and relaxed it. r²SCAN at 500 eV (PAW, Γ point, dipole correction) then relaxed it for up to 12 steps, towards 0.12 eV/Å. Atoms tagged 0 stayed where the potentials put them, and those tagged 2 moved as one body. The undoped stacks' and crystalline oxides' values were calculated beforehand in the DFT code, with the same PAW files. A threshold shift is the vacuum step of a blank, which is the same stack with a layer of HfO₂, less this stack's.", "check_against_measurements": "This method missed its check: for six elements, differences between mean shifts were 0.32 V off, where 0.25 was allowed and predicting no change gives 0.44. That supports a large change's direction, and not its size. The other quantities are unchecked. No measured shift was compared for Nb. No measured shift was compared for Sn.", "limits": "There is no silicon channel, gate metal or fixed charge, and the layer was put at the interface by hand. The potentials have no explicit long-range electrostatics. PET-MAD's energies favour large dipoles more than r²SCAN's do, so it probably exaggerates differences between layers. The slab's free faces can set its gap. The melt's height is fixed by an assumed volume for each oxide, which the added thickness mostly repeats.", "note": "This is one small glass. Its step scatters from glass to glass by 0.6 to 1.2 V, depending on the layer, so only the mean of many is a prediction. A state's shares are as the DFT code divides it among the atoms, and another division would give other shares.", "zero_of_the_shifts": "The blank only adds HfO₂ to HfO₂, which should shift nothing, yet its vacuum step lies 0.26 ± 0.05 V from that of the stack with no layer, for an unknown cause. So the zero of these shifts is unsure by about that much, and those from the blank were mostly more negative than the measured ones. This layer's mean shift is negative from the blank and positive from the stack with no layer, so the calculation doesn't show which way it moves a threshold.", "threshold_shift_of_all_cells_V": {"mean": -0.095, "standard_error": 0.073, "cells": 119, "mean_from_the_stack_with_no_layer": 0.182}, "r2SCAN": {"vacuum_step_hafnia_less_silica_eV": -1.535, "slab_gap_eV": 2.196, "highest_filled_state_shares": {"O": 0.95, "Si": 0.0, "Hf": 0.04, "Nb": 0.01, "Sn": 0.0}, "lowest_empty_state_shares": {"O": 0.47, "Si": 0.01, "Hf": 0.02, "Nb": 0.12, "Sn": 0.38}, "threshold_shift_V": 0.761, "largest_force_left_eV_per_angstrom": 0.474, "dopants": {"Nb": {"effective_coordination_number": 4.83, "oxygen_bond_angstrom": 1.922, "share_of_its_oxygens_on_Si": 0.16, "share_of_its_oxygens_on_Hf": 0.58}, "Sn": {"effective_coordination_number": 5.11, "oxygen_bond_angstrom": 2.042, "share_of_its_oxygens_on_Si": 0.35, "share_of_its_oxygens_on_Hf": 0.55}}, "Si_O_Si_bridges": 43, "oxygens_on_one_Si": 10, "O_O_bonds": 0}, "structure_from_the_learned_potentials": {"cell_angstrom": [10.5, 10.5, 29.0], "elements": "O O O O O O Si O O O O Si O Si O O O O O O Si Si O O O Si O O Si Si O O Si O O O Si Si O O O Si O Si O Si O O O O O Si Si Si O O Si Si O Si O Si O Si O O O Si O O O Si O O O Hf O O O Hf Hf Hf O O O Hf Hf O O O O O O O O O O O Hf O O Hf O Hf O Hf O O Hf Hf O O Hf O O Hf Hf Hf O O O O O Hf Hf Hf O O O O O O Hf O O O Hf Hf O O Hf Hf O O O O O O O O Nb O O O O O O O O O Sn O O Nb Nb Sn Nb O Sn Sn", "tags": "10001101011011010100010001101011110100110100101110011000110110110010001012112222121121221212222111111221211221212112211222212111121221121112221211111111111111111111111111", "positions_angstrom": [[9.3, 8.008, 12.295], [0.661, 9.747, 8.005], [6.392, 0.08, 5.74], [7.056, 6.276, 7.63], [7.93, 9.745, 10.553], [6.692, 4.011, 9.307], [3.548, 4.322, 8.252], [9.727, 1.688, 12.481], [1.014, 5.761, 5.382], [1.735, 9.244, 10.498], [10.472, 7.474, 14.673], [2.032, 4.522, 5.681], [4.567, 6.754, 11.479], [6.552, 10.061, 9.695], [0.21, 8.219, 5.887], [8.595, 2.168, 9.309], [8.786, 9.761, 6.73], [3.802, 5.158, 9.637], [6.623, 9.384, 8.155], [3.448, 2.837, 8.899], [7.683, 5.137, 8.561], [5.685, 7.926, 11.448], [4.848, 4.446, 7.283], [6.923, 8.059, 5.805], [3.56, 4.6, 5.029], [10.082, 6.52, 9.303], [4.669, 4.262, 12.363], [0.083, 6.417, 7.794], [1.503, 10.342, 9.332], [8.781, 2.547, 7.754], [5.382, 9.186, 10.443], [2.416, 5.077, 11.874], [1.817, 9.195, 12.13], [1.462, 7.666, 12.511], [0.452, 0.403, 5.627], [3.183, 9.759, 12.794], [10.4, 6.648, 6.184], [6.131, 1.59, 6.308], [0.793, 5.983, 10.174], [7.139, 7.337, 10.972], [1.228, 3.154, 5.232], [0.866, 5.006, 11.463], [7.602, 1.926, 6.867], [0.953, 1.858, 6.193], [9.557, 7.994, 9.701], [5.069, 4.354, 5.676], [8.758, 5.645, 9.631], [8.13, 6.914, 15.726], [7.338, 3.06, 11.565], [2.431, 1.623, 6.803], [10.278, 2.245, 7.247], [0.524, 1.985, 11.468], [7.189, 2.596, 10.061], [3.51, 1.493, 7.995], [5.62, 2.829, 5.356], [5.017, 1.381, 7.461], [0.005, 7.201, 13.086], [4.672, 3.468, 13.842], [8.871, 6.285, 5.697], [3.91, 5.254, 11.287], [0.7, 1.072, 10.072], [7.275, 6.494, 6.038], [10.085, 7.146, 17.837], [8.498, 8.256, 10.907], [2.263, 4.556, 7.293], [8.531, 4.134, 7.623], [6.323, 1.186, 9.822], [10.399, 9.663, 6.56], [6.222, 5.468, 5.284], [3.064, 0.186, 8.804], [0.688, 10.064, 12.923], [7.186, 9.444, 6.619], [1.923, 1.926, 12.25], [4.053, 10.222, 23.958], [0.274, 9.198, 19.938], [9.365, 7.841, 19.829], [9.289, 2.575, 21.957], [7.549, 7.781, 23.913], [7.555, 10.224, 23.961], [5.8, 3.822, 23.541], [7.941, 0.116, 18.584], [7.552, 1.164, 22.436], [7.666, 1.309, 20.337], [9.348, 1.466, 18.244], [4.05, 2.529, 23.908], [3.512, 3.908, 17.236], [4.055, 6.409, 22.435], [9.302, 0.045, 22.147], [2.466, 4.262, 19.266], [4.049, 4.972, 23.966], [0.962, 1.588, 14.91], [2.295, 2.568, 21.956], [0.555, 4.968, 23.971], [9.297, 7.822, 21.955], [5.804, 0.046, 22.144], [8.454, 9.371, 14.536], [7.548, 6.54, 20.223], [3.811, 7.859, 16.018], [2.222, 2.301, 19.656], [5.742, 6.121, 14.611], [7.648, 9.132, 19.921], [5.804, 9.074, 23.533], [5.798, 2.572, 21.953], [5.854, 2.286, 19.805], [7.55, 4.973, 23.97], [6.315, 5.389, 18.864], [4.268, 1.92, 13.77], [0.545, 2.526, 23.911], [9.299, 3.823, 23.545], [5.648, 8.31, 19.946], [5.804, 5.293, 22.151], [4.002, 1.567, 20.32], [7.552, 6.412, 22.441], [7.371, 3.752, 19.735], [6.077, 0.758, 18.373], [2.306, 9.071, 23.534], [0.556, 6.406, 22.438], [4.455, 0.141, 17.019], [5.958, 7.373, 18.131], [2.311, 7.818, 21.949], [7.544, 2.53, 23.914], [4.059, 7.779, 23.906], [9.303, 5.296, 22.158], [2.356, 9.148, 19.84], [4.052, 1.16, 22.433], [9.233, 2.812, 19.755], [0.326, 6.48, 20.362], [4.196, 9.074, 18.356], [2.209, 0.318, 18.587], [0.56, 7.777, 23.905], [4.221, 2.067, 17.053], [2.303, 5.29, 22.148], [9.303, 9.075, 23.538], [0.488, 1.734, 20.37], [0.036, 9.912, 16.086], [0.553, 10.218, 23.964], [1.063, 5.632, 18.658], [9.895, 0.4, 14.265], [4.802, 5.483, 17.253], [2.3, 0.042, 22.145], [0.551, 1.158, 22.438], [2.301, 3.822, 23.541], [4.65, 6.512, 20.062], [5.804, 7.821, 21.949], [8.345, 9.136, 17.336], [4.092, 9.306, 20.768], [6.898, 0.772, 13.044], [10.142, 4.279, 18.893], [2.326, 5.668, 17.026], [6.225, 3.484, 14.358], [9.459, 8.064, 16.265], [7.269, 4.77, 17.127], [1.694, 2.641, 17.606], [4.976, 3.776, 18.89], [8.489, 4.475, 14.22], [2.296, 7.444, 18.817], [10.463, 5.63, 12.659], [0.338, 3.551, 11.021], [3.76, 4.194, 15.028], [2.855, 0.103, 15.772], [7.913, 2.697, 13.388], [5.888, 8.503, 12.966], [5.773, 10.196, 15.617], [3.924, 7.136, 17.67], [7.197, 5.249, 15.33], [2.603, 0.905, 13.819], [6.701, 9.83, 14.062], [8.547, 1.647, 14.925], [1.22, 0.868, 16.835], [3.666, 6.415, 14.463]]}, "structure_after_r2SCAN": {"cell_angstrom": [10.5, 10.5, 29.0], "elements": "O O O O O O Si O O O O Si O Si O O O O O O Si Si O O O Si O O Si Si O O Si O O O Si Si O O O Si O Si O Si O O O O O Si Si Si O O Si Si O Si O Si O Si O O O Si O O O Si O O O Hf O O O Hf Hf Hf O O O Hf Hf O O O O O O O O O O O Hf O O Hf O Hf O Hf O O Hf Hf O O Hf O O Hf Hf Hf O O O O O Hf Hf Hf O O O O O O Hf O O O Hf Hf O O Hf Hf O O O O O O O O Nb O O O O O O O O O Sn O O Nb Nb Sn Nb O Sn Sn", "tags": "10001101011011010100010001101011110100110100101110011000110110110010001012112222121121221212222111111221211221212112211222212111121221121112221211111111111111111111111111", "positions_angstrom": [[9.391, 7.96, 12.139], [0.661, 9.747, 8.005], [6.392, 0.08, 5.74], [7.056, 6.276, 7.63], [7.901, 9.758, 10.557], [6.656, 4.023, 9.257], [3.548, 4.322, 8.252], [9.737, 1.794, 12.293], [1.014, 5.761, 5.382], [1.706, 9.201, 10.43], [10.535, 7.41, 14.507], [2.032, 4.522, 5.681], [4.528, 6.822, 11.445], [6.538, 10.087, 9.664], [0.21, 8.219, 5.887], [8.584, 2.172, 9.31], [8.786, 9.761, 6.73], [3.769, 5.254, 9.554], [6.623, 9.384, 8.155], [3.448, 2.837, 8.899], [7.683, 5.137, 8.561], [5.67, 7.966, 11.39], [4.848, 4.446, 7.283], [6.923, 8.059, 5.805], [3.56, 4.6, 5.029], [10.053, 6.545, 9.274], [4.728, 4.206, 12.036], [0.083, 6.417, 7.794], [1.513, 10.328, 9.283], [8.781, 2.547, 7.754], [5.356, 9.206, 10.383], [2.464, 5.14, 11.84], [1.87, 9.198, 12.041], [1.588, 7.666, 12.507], [0.452, 0.403, 5.627], [3.214, 9.839, 12.652], [10.4, 6.648, 6.184], [6.131, 1.59, 6.308], [0.796, 6.136, 10.181], [7.12, 7.343, 10.948], [1.228, 3.154, 5.232], [0.93, 5.034, 11.352], [7.602, 1.926, 6.867], [0.953, 1.858, 6.193], [9.464, 8.02, 9.561], [5.069, 4.354, 5.676], [8.766, 5.63, 9.644], [7.956, 7.187, 15.296], [7.34, 3.187, 11.475], [2.431, 1.623, 6.803], [10.278, 2.245, 7.247], [0.541, 2.063, 11.289], [7.161, 2.619, 10.005], [3.51, 1.493, 7.995], [5.62, 2.829, 5.356], [5.017, 1.381, 7.461], [0.088, 7.159, 12.916], [4.677, 3.491, 13.512], [8.871, 6.285, 5.697], [3.922, 5.327, 11.167], [0.71, 1.076, 9.98], [7.275, 6.494, 6.038], [10.154, 7.171, 17.336], [8.477, 8.256, 10.819], [2.263, 4.556, 7.293], [8.531, 4.134, 7.623], [6.302, 1.206, 9.812], [10.399, 9.663, 6.56], [6.222, 5.468, 5.284], [3.064, 0.186, 8.804], [0.718, 10.079, 12.798], [7.186, 9.444, 6.619], [1.918, 2.033, 12.115], [4.118, 10.449, 23.443], [0.319, 9.423, 19.446], [9.389, 8.094, 19.265], [9.355, 2.803, 21.441], [7.615, 8.009, 23.397], [7.62, 10.452, 23.445], [5.866, 4.05, 23.025], [8.036, 0.315, 18.177], [7.617, 1.392, 21.92], [7.784, 1.573, 19.797], [9.577, 1.567, 17.722], [4.116, 2.756, 23.392], [3.582, 4.079, 16.988], [4.121, 6.637, 21.919], [9.368, 0.273, 21.631], [2.56, 4.515, 18.784], [4.115, 5.2, 23.451], [0.87, 1.714, 14.713], [2.361, 2.796, 21.44], [0.621, 5.196, 23.455], [9.363, 8.05, 21.44], [5.87, 0.274, 21.628], [8.5, 9.477, 14.312], [7.625, 6.802, 19.715], [3.729, 8.027, 15.568], [2.287, 2.527, 19.259], [5.601, 6.192, 14.048], [7.673, 9.454, 19.622], [5.87, 9.302, 23.017], [5.863, 2.8, 21.437], [5.942, 2.551, 19.305], [7.616, 5.201, 23.455], [6.462, 5.653, 18.442], [4.265, 1.956, 13.587], [0.611, 2.754, 23.396], [9.365, 4.051, 23.03], [5.761, 8.662, 19.502], [5.869, 5.521, 21.635], [4.103, 1.832, 19.798], [7.618, 6.64, 21.925], [7.487, 3.992, 19.257], [6.149, 0.894, 17.994], [2.371, 9.298, 23.018], [0.621, 6.634, 21.923], [4.435, 0.461, 16.683], [6.036, 7.651, 17.66], [2.377, 8.046, 21.433], [7.61, 2.758, 23.398], [4.125, 8.007, 23.391], [9.369, 5.524, 21.643], [2.366, 9.328, 19.474], [4.117, 1.388, 21.918], [9.34, 3.008, 19.289], [0.368, 6.692, 19.828], [4.227, 9.285, 17.889], [2.27, 0.539, 18.26], [0.626, 8.005, 23.39], [4.487, 2.398, 16.624], [2.369, 5.518, 21.633], [9.368, 9.303, 23.023], [0.539, 1.931, 19.881], [0.021, 9.963, 15.794], [0.619, 10.445, 23.448], [1.081, 5.852, 18.159], [9.892, 0.531, 13.993], [4.862, 5.739, 16.597], [2.366, 0.27, 21.629], [0.616, 1.386, 21.922], [2.367, 4.05, 23.025], [4.691, 6.803, 19.445], [5.87, 8.049, 21.433], [8.591, 9.097, 17.375], [4.163, 9.576, 20.278], [6.861, 0.882, 12.812], [10.275, 4.411, 18.389], [2.415, 5.842, 16.434], [6.162, 3.594, 14.188], [9.455, 8.188, 15.864], [7.362, 5.006, 16.744], [1.874, 2.802, 17.199], [5.068, 4.133, 18.511], [8.436, 4.615, 13.998], [2.377, 7.623, 18.384], [10.536, 5.578, 12.592], [0.43, 3.617, 10.788], [3.595, 4.28, 14.547], [2.792, 0.309, 15.572], [7.863, 2.782, 13.267], [5.901, 8.605, 12.878], [5.781, 10.314, 15.42], [4.048, 7.417, 17.396], [7.131, 5.471, 14.965], [2.567, 0.972, 13.634], [6.716, 9.965, 13.866], [8.454, 1.678, 14.762], [1.037, 1.048, 16.646], [3.758, 6.243, 14.782]]}, "run_times": ["melt and quench of 2 cells with the learned potential PET-MAD, 64 runs (170 atoms): 2,131 to 8,545 s each on 4 vCPUs (AMD EPYC, Intel Xeon).", "r²SCAN relaxation, 128 runs (170 atoms): 104 to 881 s each on 16 vCPUs (AMD EPYC, Intel Xeon).", "HSE06 single point, 3 runs (170 atoms): 659 to 1,040 s each on 16 vCPUs (AMD EPYC, Intel Xeon)."]}